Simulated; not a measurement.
{"formula": "ZnS", "space_group": "P6_3mc", "property": "quasiparticle band gap", "method": {"name": "G₀W₀ from r²SCAN, without phonons or spin–orbit coupling, but for the values that name the coupling", "program": "dft", "known_error": "In our tests on 44 semiconductors without heavy atoms, none an oxide, G₀W₀ from r²SCAN missed the measured band gap by 0.15 eV on average, and was more often too wide."}, "notes": ["For the gap with spin–orbit coupling, each band edge is moved as the coupling moves it in r²SCAN.", "Excitons absorb light below this gap: by some tens of meV in a covalent semiconductor, by up to several tenths of an eV in an oxide, and by 1 to 4 eV where molecular ions or separate groups, such as NO₂⁻ or VO₄³⁻, hold them.", "The DFT code gives the quasiparticle levels, and our own scripts extrapolate them in plane waves and k-points and interpolate them onto a denser mesh of k-points."], "values": {"band_gap_eV": 3.68, "gap_type": "direct", "valence_top_at": "Γ", "conduction_bottom_at": "Γ", "least_direct_gap_eV": 3.68, "numerical_error_eV": 0.06, "quasiparticle_weight_at_valence_top": 0.78, "quasiparticle_weight_at_conduction_bottom": 0.82, "gap_between_the_same_states_in_r²SCAN_eV": 2.72, "gap_between_the_same_states_with_bare_exchange_eV": 10.0, "band_gap_with_spin_orbit_eV": 3.66, "least_direct_gap_with_spin_orbit_eV": 3.66}, "measured": ["Measured on ZnS (cubic, F-43m): band gap 3.68 eV (298 K).", "Measured on ZnS (F-43m): band gap 3.7 eV (295 K, optical transmission).", "Measured on ZnS (phase not stated): band gap 3.68 eV (300 K, direct).", "Measured on ZnS (zincblende, F-43m): band gap 3.7 eV (300 K).", "Measured on ZnS (zinc blende, F-43m): band gap 3.68 eV (direct, bulk)."], "structure": {"cell": {"a": 3.811, "c": 31.137}, "sites": [["Zn", "2a", 0, 0, 0], ["Zn", "2a", 0, 0, 0.2002], ["Zn", "2b", "1/3", "2/3", 0.1001], ["Zn", "2b", "1/3", "2/3", 0.4001], ["Zn", "2b", "1/3", "2/3", 0.8001], ["S", "2a", 0, 0, 0.0749], ["S", "2a", 0, 0, 0.2751], ["S", "2b", "1/3", "2/3", 0.1752], ["S", "2b", "1/3", "2/3", 0.475], ["S", "2b", "1/3", "2/3", 0.8751]], "relaxed_in": "r²SCAN", "starting_structure": "a measured one from the Crystallography Open Database"}, "ground_state": {"method": "r²SCAN", "program": "dft", "energy_above_hull_meV_per_atom": 0, "band_gap_eV": 2.72, "magnetic_order": "none"}, "notes_on_the_results": {"notes": ["On 49 k-points, with the screening and the empty bands cut off at 100 eV, G₀W₀'s gap is an unconverged 3.64 eV. Extrapolating the mesh, from 16 and 49 points, changes that by +0.02 eV. Extrapolating the basis, by runs with harder PAW files and cutoffs of up to 260 eV on a coarser mesh, and by a remainder that is fitted to higher cutoffs in small cells, changes it by +0.01 eV. The numerical error is about ±0.06 eV, mostly from the basis.", "Spin–orbit coupling changes r²SCAN's gap by under 0.02 eV."]}, "run_times": {"this_property": ["G₀W₀@r²SCAN quasiparticle energies with their ground state, 3 runs (20 atoms): from 41 s (4 k-points, 1,087 bands, 105 eV screening cutoff) to 89 s (9 k-points, 979 bands, 100 eV screening cutoff) on 4 vCPUs (AMD EPYC), summing to 3.0 min.", "G₀W₀@r²SCAN quasiparticle energies with their ground state, 2 runs (20 atoms): 31 s (4 k-points, 2,014 bands, 165 eV screening cutoff) and 46 s (16 k-points, 979 bands, 100 eV screening cutoff) on 16 vCPUs (AMD EPYC).", "G₀W₀@r²SCAN quasiparticle energies with their ground state, 2 runs (20 atoms): 2.7 min (4 k-points, 3,857 bands, 260 eV screening cutoff) and 3.6 min (49 k-points, 979 bands, 100 eV screening cutoff) on 60 vCPUs (Intel Xeon).", "r²SCAN single point with band energies (20 atoms, 36 k-points, bands at 9 k-points): 22 s on 4 vCPUs (AMD EPYC).", "r²SCAN+SOC single point with band energies (20 atoms, 36 k-points, with a search for the band edges over many further k-points): 21 s on 16 vCPUs (AMD EPYC).", "Together these used 7.0 vCPU-hours."]}}